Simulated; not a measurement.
{"material": "Pm-3m FeNi₃(111) on P6/mmm YCu₅(0001)", "family": "joints between two conductors", "design": {"substrate": "YCu5", "film": "FeNi3", "fit": 1}, "method": "One abrupt interface between two stoichiometric slabs in vacuum, at 0 K, with the film strained to the substrate. Indices are on the axes of each space group's standard setting. Each crystal was relaxed beforehand in r²SCAN+rVV10 in VASP. The learned potential PET-MAD ranked its faces and endings, and with D3 chose the arrangement, and but for magnetic metals and some other magnets set the film's thinning and inner displacements and each slab's far face, which DFT holds as they are. r²SCAN+rVV10 in our DFT code (PAW, 480 eV, dipole correction) relaxed up to 6 Å on each side of the interface, and the same atoms of each slab alone, for up to three pairs of endings. The values are those of the pair with the highest work of separation less the cost of its two cuts, which is the potential's less what the bare slabs gain in DFT.", "check_against_measurements": {"summary": "The works were compared with published values for 30 pairs. The 6 pairs of solid elements, whose values rest on estimated surface energies, were 0.27 J/m² off (root mean square), but the 24 of a metal on a carbide, nitride or boride, mostly measured as liquid drops and then raised by 28% (the median by which the solid metals' calculated surface energies exceed their liquids' measured surface tensions), were 1.3 J/m² too high on average, and their differences hardly beat predicting none (1.15 against 1.26 J/m²). The work functions of 41 faces, nearly all of elements, were 0.31 eV off, and 0.11 eV too low on average. Works between other compounds, and the distance, are unchecked. About a fifth of the library was added after this comparison: most of its magnets, ordered alloys and semimetals, every crystal of over 24 atoms, and those with Pr, Nd or a noble gas.", "properties": {"work of separation": {"bar": "missed, with an error in a change of 1.18 J/m², against a bar of 0.45 and 1.44 for predicting no change", "least_change_taken_as_resolved": "1.45 J/m²"}, "contact potential": {"bar": "missed, with an error in a change of 0.41 eV, against a bar of 0.30 and 0.82 for predicting no change", "least_change_taken_as_resolved": "0.45 eV"}}}, "warnings": ["Nothing tests how far the two crystals would react in time, or whether this interface could be grown. Other faces, endings or oxygen contents can give very different values."], "substrate": {"formula": "YCu5", "space_group": "P6/mmm", "lattice_lengths_A": [4.995, 4.995, 4.01], "face": "(0001)", "cells_in_the_ending": 1, "outer_planes_before_relaxing": "YCu₂, Cu₃ at 2.0 Å", "on_the_relaxed_bare_face": "each element's outermost atom lies at a depth of 0.0 Å for Cu and 0.1 Å for Y", "bare_work_function_eV": 4.12}, "film": {"formula": "FeNi3", "space_group": "Pm-3m", "lattice_lengths_A": [3.505, 3.505, 3.505], "face": "(111)", "cells_in_the_ending": 1, "outer_planes_before_relaxing": "FeNi₃, FeNi₃ at 2.0 Å", "on_the_relaxed_bare_face": "each element's outermost atom lies at a depth of 0.0 Å for Fe and 0.0 Å for Ni", "note": "The lattice lengths are the unstrained crystal's, and the bare levels the strained film's.", "bare_work_function_eV": 5.12}, "fit": "1 cell of FeNi₃(111) on 1 of YCu₅(0001), with [1-10] along [11-20], in 21.6 Å² and 42 atoms; the film is strained by +0.8% and +0.8% in the plane and −0.9% along its normal", "values": {"work_of_separation_J_per_m2": 3.83, "shortest_distance_across_A": 2.48, "contact_potential_eV": 1.0}, "standard_errors": {"work_of_separation_J_per_m2": 0.01, "contact_potential_eV": 0.25, "shortest_distance_across_A": 0.01}, "definitions": {"work_of_separation_J_per_m2": "The energy to part the interface into two relaxed slabs, with the film still strained.", "shortest_distance_across_A": "The shortest distance between an atom of the substrate and one of the film.", "contact_potential_eV": "The film's work function less the substrate's, on the bare faces that join.", "standard_errors": "Rough allowances for tied endings, a field in a slab, charge in r²SCAN's bands or a semimetal's gap on the k-mesh. They aren't statistical, and leave out the method's own error."}, "search": ["the learned potential PET-MAD, with D3's dispersion, relaxed 32 placings of 2 pairs of endings, and has a work of separation of 4.40 J/m² for this one", "YCu₅ ends, before relaxing and in one cell of its face, in YCu₂, Cu₃ at 2.0 Å", "FeNi₃ ends, before relaxing and in one cell of its face, in FeNi₃, FeNi₃ at 2.0 Å", "the potential has no spin, and was given Cr in place of Fe", "in the search, ferromagnetic FeNi₃ kept its bulk's structure throughout"], "other_endings": ["in the same DFT with YCu₅ ending in Cu₃, YCu₂ at 2.0 Å, which ranks 0.01 J/m² behind: contact potential +0.50 eV and work of separation 3.82 J/m², with a bare work function of 4.62 eV for YCu₅ and Ni–Cu nearest across (its joined cell's furthest atom, of Y, moved 0.24 Å)", "another pair of endings ties with the first, in this ranking or in the potential's alone, so its values could have come first"], "bonding": "shortest distance across 2.48 Å (Ni–Cu, the film's atom first); contacts within 1.17 times their covalent radii and 0.7 Å of both atoms' shortest: Ni–Cu 18.5 per nm² at 2.48–2.51 Å, Fe–Cu 9.3 per nm² at 2.50–2.55 Å, Ni–Y 4.6 per nm² at 2.52 Å", "structure": {"cell_A": [[4.995, 0.0, 0.0], [-2.497, 4.326, 0.0], [0.0, 0.0, 35.84]], "symbols": "Cu Cu Cu Y Cu Cu Cu Cu Cu Y Cu Cu Cu Cu Cu Y Cu Cu Fe Ni Ni Ni Fe Ni Ni Ni Fe Ni Ni Ni Fe Ni Ni Ni Fe Ni Ni Ni Fe Ni Ni Ni", "substrate_atoms": 18, "positions_from_the_learned_potential_A": [[3.74, 2.16, 6.88], [2.49, 0.0, 6.87], [1.24, 2.16, 6.87], [2.5, 4.33, 8.75], [0.0, 2.88, 8.82], [2.5, 1.44, 8.82], [3.75, 2.16, 10.8], [-0.0, 4.33, 10.8], [1.25, 2.16, 10.8], [-2.5, 4.33, 12.67], [-0.0, 2.88, 12.81], [2.5, 1.44, 12.81], [3.74, 2.16, 14.8], [2.5, 0.0, 14.8], [1.25, 2.17, 14.79], [0.02, 0.02, 16.46], [-0.02, 2.88, 16.87], [2.5, 1.45, 16.88], [1.18, 3.57, 28.97], [2.43, 1.41, 28.97], [-0.07, 1.41, 28.97], [-1.32, 3.57, 28.97], [1.18, 0.68, 26.96], [-0.07, 2.85, 26.96], [2.43, 2.85, 26.96], [3.67, 0.68, 26.96], [3.67, 2.13, 24.95], [2.43, 4.29, 24.95], [-0.07, 4.29, 24.95], [1.18, 2.13, 24.95], [1.18, 3.57, 22.95], [2.43, 1.41, 22.95], [-0.07, 1.41, 22.95], [-1.32, 3.57, 22.95], [1.18, 0.68, 20.94], [-0.07, 2.85, 20.94], [2.43, 2.85, 20.94], [3.67, 0.68, 20.94], [3.67, 2.13, 18.94], [2.43, 4.29, 18.94], [-0.07, 4.29, 18.94], [1.18, 2.13, 18.94]], "relaxed_positions_A": [[3.74, 2.16, 6.88], [2.49, 0.0, 6.87], [1.24, 2.16, 6.87], [2.5, 4.33, 8.75], [0.0, 2.88, 8.82], [2.5, 1.44, 8.82], [3.75, 2.16, 10.8], [-0.0, 4.33, 10.8], [1.25, 2.16, 10.8], [-2.5, 4.33, 12.73], [-0.0, 2.88, 12.81], [2.5, 1.45, 12.8], [3.73, 2.16, 14.8], [2.49, 0.0, 14.8], [1.24, 2.16, 14.8], [-0.01, 0.0, 16.58], [-0.02, 2.88, 16.84], [2.47, 1.44, 16.85], [1.18, 3.57, 28.99], [2.43, 1.41, 28.99], [-0.07, 1.41, 28.99], [-1.32, 3.57, 28.99], [1.18, 0.69, 26.98], [-0.07, 2.85, 26.98], [2.43, 2.85, 26.98], [3.68, 0.69, 26.98], [3.68, 2.13, 24.97], [2.43, 4.29, 24.97], [-0.07, 4.29, 24.97], [1.18, 2.13, 24.97], [1.18, 3.57, 22.96], [2.43, 1.41, 22.98], [-0.07, 1.41, 22.96], [-1.32, 3.57, 22.96], [1.21, 0.7, 20.92], [-0.07, 2.85, 20.92], [2.43, 2.83, 20.98], [3.66, 0.7, 20.98], [3.69, 2.13, 18.91], [2.42, 4.29, 19.1], [-0.05, 4.3, 18.88], [1.19, 2.13, 18.89]], "largest_force_eV_per_A": 0.054}, "run_times": ["structure search with the learned potential PET-MAD and D3 (42 atoms): 123 s on 16 vCPUs (AMD EPYC).", "r²SCAN+rVV10 relaxation of a slab in our DFT code, 5 runs (18 to 42 atoms): 30 to 215 s each on 16 vCPUs (AMD EPYC).", "r²SCAN+rVV10 single point of a slab in our DFT code, 5 runs (18 to 42 atoms): 17 to 256 s each on 16 vCPUs (AMD EPYC, Intel Xeon)."]}